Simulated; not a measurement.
{"formula": "MnMoTeO6", "space_group": "P2_12_12", "property": "infrared spectrum", "method": {"name": "r²SCAN+U+rVV10 (U = 1.7 eV on Mn and 2.7 eV on Mo), from the harmonic vibrations at Γ and the Born charges, with those charges from Berry phases, and with the electronic permittivity in HSE06", "program": "dft", "known_error": "In our tests of r²SCAN on 200 measured infrared and Raman lines of 41 crystals, half of the frequencies were within 1.6% and nine in ten within 7%, soft ones worst, but no intensity was compared with a measurement; none of those tests was on a magnet."}, "notes": ["In our tests HSE06's electronic permittivity was 5% below the measured one in MnO, and 7 to 25% below PBEsol+U's in four oxides.", "By symmetry, the optical modes are 12A, seen in Raman spectra alone; and 11B1 + 14B2 + 14B3, seen in both Raman and infrared spectra.", "Only a few kinds of bond are examined in naming a mode's motion, so it may also stretch others.", "The lines are at their harmonic, transverse frequencies. Stability away from Γ wasn't calculated. Intensities are areas, averaged over directions and for a mole of the formula as it's written. A relative one has the largest as 100, and is null where symmetry forbids the line. Brackets give the direction of the field that is absorbed. Only the main shares of the kinetic energy are given.", "The values leave out spin–orbit coupling.", "The remaining notes are on the crystal's structure and ground state.", "In our tests on oxides, the gap in r²SCAN with a U missed measured ones by 0.5 eV on average, and was about as often too wide as too narrow.", "r²SCAN+U+rVV10 can choose the wrong magnetic order, or give one to a crystal that really has none."], "values": {"infrared_active_lines": 39, "strongest_line_cm-1": 655, "its_intensity_km_per_mol": 1408, "total_intensity_km_per_mol": 8703, "highest_polar_longitudinal_frequency_cm-1": 980, "lines": [{"frequency_cm-1": 53, "symmetry": "B3 (∥ a)", "relative_intensity": 0, "raman_active": true, "kinetic_energy": "Mo 35%, Te 35%, O 22%"}, {"frequency_cm-1": 63, "symmetry": "B2 (∥ b)", "relative_intensity": 2, "raman_active": true, "kinetic_energy": "Te 54%, O 28%, Mo 15%"}, {"frequency_cm-1": 86, "symmetry": "B2 (∥ b)", "relative_intensity": 1, "raman_active": true, "kinetic_energy": "O 47%, Mo 42%"}, {"frequency_cm-1": 91, "symmetry": "B3 (∥ a)", "relative_intensity": 2, "raman_active": true, "kinetic_energy": "O 55%, Mo 25%, Te 18%"}, {"frequency_cm-1": 99, "symmetry": "A", "relative_intensity": null, "raman_active": true, "kinetic_energy": "O 64%, Mn 21%"}, {"frequency_cm-1": 115, "symmetry": "A", "relative_intensity": null, "raman_active": true, "kinetic_energy": "Mo 55%, O 44%"}, {"frequency_cm-1": 125, "symmetry": "B2 (∥ b)", "relative_intensity": 4, "raman_active": true, "kinetic_energy": "O 59%, Mn 26%"}, {"frequency_cm-1": 125, "symmetry": "B3 (∥ a)", "relative_intensity": 3, "raman_active": true, "kinetic_energy": "O 69%, Te 24%"}, {"frequency_cm-1": 135, "symmetry": "B1 (∥ c)", "relative_intensity": 3, "raman_active": true, "kinetic_energy": "Mo 42%, Te 23%, O 22%"}, {"frequency_cm-1": 137, "symmetry": "B3 (∥ a)", "relative_intensity": 2, "raman_active": true, "kinetic_energy": "Mn 43%, Te 30%, O 24%"}, {"frequency_cm-1": 149, "symmetry": "B2 (∥ b)", "relative_intensity": 12, "raman_active": true, "kinetic_energy": "Te 34%, O 30%, Mn 23%"}, {"frequency_cm-1": 149, "symmetry": "A", "relative_intensity": null, "raman_active": true, "kinetic_energy": "Te 82%"}, {"frequency_cm-1": 155, "symmetry": "B3 (∥ a)", "relative_intensity": 2, "raman_active": true, "kinetic_energy": "O 50%, Mn 34%"}, {"frequency_cm-1": 172, "symmetry": "A", "relative_intensity": null, "raman_active": true, "kinetic_energy": "Mn 64%, O 30%"}, {"frequency_cm-1": 173, "symmetry": "B2 (∥ b)", "relative_intensity": 4, "raman_active": true, "kinetic_energy": "Mn 50%, O 19%, Te 16%"}, {"frequency_cm-1": 174, "symmetry": "B1 (∥ c)", "relative_intensity": 0, "raman_active": true, "kinetic_energy": "O 95%"}, {"frequency_cm-1": 188, "symmetry": "B2 (∥ b)", "relative_intensity": 0, "raman_active": true, "kinetic_energy": "O 79%"}, {"frequency_cm-1": 188, "symmetry": "B3 (∥ a)", "relative_intensity": 11, "raman_active": true, "kinetic_energy": "O 67%, Mn 28%"}, {"frequency_cm-1": 225, "symmetry": "B3 (∥ a)", "relative_intensity": 48, "raman_active": true, "kinetic_energy": "O 57%, Te 17%"}, {"frequency_cm-1": 226, "symmetry": "B2 (∥ b)", "relative_intensity": 67, "raman_active": true, "kinetic_energy": "O 71%"}, {"frequency_cm-1": 246, "symmetry": "B1 (∥ c)", "relative_intensity": 6, "raman_active": true, "kinetic_energy": "Mn 64%, Te 26%"}, {"frequency_cm-1": 251, "symmetry": "B3 (∥ a)", "relative_intensity": 2, "raman_active": true, "kinetic_energy": "Mn 48%, Te 26%, O 25%"}, {"frequency_cm-1": 260, "symmetry": "B2 (∥ b)", "relative_intensity": 0, "raman_active": true, "kinetic_energy": "Mn 44%, O 31%, Te 23%"}, {"frequency_cm-1": 283, "symmetry": "A", "relative_intensity": null, "raman_active": true, "kinetic_energy": "O 92%"}, {"frequency_cm-1": 292, "symmetry": "B1 (∥ c)", "relative_intensity": 10, "raman_active": true, "kinetic_energy": "O 90%"}, {"frequency_cm-1": 300, "symmetry": "A", "relative_intensity": null, "raman_active": true, "kinetic_energy": "O 95%"}, {"frequency_cm-1": 313, "symmetry": "B3 (∥ a)", "relative_intensity": 1, "raman_active": true, "kinetic_energy": "O 85%"}, {"frequency_cm-1": 317, "symmetry": "B1 (∥ c)", "relative_intensity": 5, "raman_active": true, "kinetic_energy": "O 96%"}, {"frequency_cm-1": 323, "symmetry": "B2 (∥ b)", "relative_intensity": 3, "raman_active": true, "kinetic_energy": "O 95%"}, {"frequency_cm-1": 344, "symmetry": "B2 (∥ b)", "relative_intensity": 14, "raman_active": true, "kinetic_energy": "O 87%"}, {"frequency_cm-1": 345, "symmetry": "B3 (∥ a)", "relative_intensity": 8, "raman_active": true, "kinetic_energy": "O 85%"}, {"frequency_cm-1": 368, "symmetry": "A", "relative_intensity": null, "raman_active": true, "kinetic_energy": "O 99%"}, {"frequency_cm-1": 370, "symmetry": "A", "relative_intensity": null, "raman_active": true, "kinetic_energy": "O 92%"}, {"frequency_cm-1": 383, "symmetry": "B1 (∥ c)", "relative_intensity": 0, "raman_active": true, "kinetic_energy": "O 99%"}, {"frequency_cm-1": 393, "symmetry": "B1 (∥ c)", "relative_intensity": 0, "raman_active": true, "kinetic_energy": "O 89%"}, {"frequency_cm-1": 412, "symmetry": "B2 (∥ b)", "relative_intensity": 38, "raman_active": true, "kinetic_energy": "O 78%"}, {"frequency_cm-1": 422, "symmetry": "B3 (∥ a)", "relative_intensity": 32, "raman_active": true, "kinetic_energy": "O 83%"}, {"frequency_cm-1": 464, "symmetry": "A", "relative_intensity": null, "raman_active": true, "kinetic_energy": "O 99%"}, {"frequency_cm-1": 493, "symmetry": "B1 (∥ c)", "relative_intensity": 0, "raman_active": true, "kinetic_energy": "O 100%"}, {"frequency_cm-1": 622, "symmetry": "B2 (∥ b)", "relative_intensity": 10, "raman_active": true, "kinetic_energy": "O 82%", "motion": "stretches Mo–O"}, {"frequency_cm-1": 636, "symmetry": "B3 (∥ a)", "relative_intensity": 11, "raman_active": true, "kinetic_energy": "O 85%", "motion": "stretches Mo–O"}, {"frequency_cm-1": 655, "symmetry": "B3 (∥ a)", "relative_intensity": 100, "raman_active": true, "kinetic_energy": "O 86%"}, {"frequency_cm-1": 657, "symmetry": "B1 (∥ c)", "relative_intensity": 62, "raman_active": true, "kinetic_energy": "O 90%"}, {"frequency_cm-1": 668, "symmetry": "B2 (∥ b)", "relative_intensity": 66, "raman_active": true, "kinetic_energy": "O 88%"}, {"frequency_cm-1": 710, "symmetry": "A", "relative_intensity": null, "raman_active": true, "kinetic_energy": "O 92%"}, {"frequency_cm-1": 768, "symmetry": "B1 (∥ c)", "relative_intensity": 6, "raman_active": true, "kinetic_energy": "O 92%", "motion": "stretches Mo–O"}, {"frequency_cm-1": 771, "symmetry": "A", "relative_intensity": null, "raman_active": true, "kinetic_energy": "O 91%", "motion": "stretches Mo–O"}, {"frequency_cm-1": 901, "symmetry": "B2 (∥ b)", "relative_intensity": 41, "raman_active": true, "kinetic_energy": "O 81%, Mo 19%", "motion": "stretches Mo–O"}, {"frequency_cm-1": 909, "symmetry": "B3 (∥ a)", "relative_intensity": 26, "raman_active": true, "kinetic_energy": "O 81%, Mo 19%", "motion": "stretches Mo–O"}, {"frequency_cm-1": 963, "symmetry": "B1 (∥ c)", "relative_intensity": 16, "raman_active": true, "kinetic_energy": "O 92%", "motion": "stretches Mo–O"}, {"frequency_cm-1": 971, "symmetry": "A", "relative_intensity": null, "raman_active": true, "kinetic_energy": "O 90%", "motion": "stretches Mo–O"}]}, "structure": {"cell": {"a": 5.111, "b": 5.279, "c": 8.885}, "sites": [["Mn", "2a", 0, 0, 0.0222], ["Mo", "2b", 0, 0.5, 0.6864], ["Te", "2b", 0, 0.5, 0.2537], ["O", "4c", 0.1614, 0.2943, 0.5699], ["O", "4c", 0.2136, 0.6767, 0.1144], ["O", "4c", 0.2503, 0.1869, 0.2091]], "relaxed_in": "r²SCAN+U+rVV10 (U = 1.7 eV on Mn and 2.7 eV on Mo)", "starting_structure": "a calculated one from the Materials Project"}, "ground_state": {"method": "r²SCAN+U+rVV10", "program": "dft", "energy_above_hull_meV_per_atom": 22, "magnetic_order": "antiferromagnetic"}, "notes_on_the_results": {"notes": ["The Born charges, as means over directions and each element's atoms, are 2.51 for Mn, 5.05 for Mo, 4.79 for Te and −2.06 for O. A line's dipole needn't follow from the mean Born charges, since their principal values run from 3.84 to 6.22 for Mo, from 3.01 to 6.83 for Te and from −5.56 to −0.57 for O."]}, "run_times": {"this_property": ["r²SCAN+U+rVV10 finite-difference Γ-point phonons with their ground state (18 atoms, 72 k-points, spin-polarised): 46 min on 16 vCPUs (AMD EPYC).", "r²SCAN+U+rVV10 single point with Berry-phase polarisation, 28 runs (18 atoms, 144 k-points, spin-polarised): 1.8 to 2.5 min each on 16 vCPUs (AMD EPYC), summing to 57 min.", "HSE06 single point (18 atoms, 18 k-points, spin-polarised): 40 s on 16 vCPUs (AMD EPYC).", "HSE06 DFPT permittivity and Born charges with their ground state (18 atoms, 18 k-points, spin-polarised): 8.9 min on 32 vCPUs (AMD EPYC).", "Together these used 32 vCPU-hours."]}}